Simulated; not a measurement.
{"formula": "Rb2TlFeF6", "space_group": "P2_1/c", "property": "refractive index and optical absorption", "method": {"name": "r²SCAN+U by independent particles, moved to HSE06's gap, without excitons, local fields, phonons or spin–orbit coupling", "program": "dft", "known_error": "We have no test on magnets, and in our tests on 54 other crystals with direct gaps over 1.2 eV, it missed the refractive index measured below the gap by 3% on average."}, "notes": ["In a magnet one shift for all transitions is crude, and those within an ion's own shell, which colour many such crystals, are missing. If p, d or f levels of Tl form a band edge, spin–orbit coupling mixes them, which can brighten a weak or forbidden transition, though not one that parity forbids.", "The onsets share the error of HSE06's gap. In our tests on 44 magnetic insulators of 3d metals, HSE06 missed the measured gap, mostly an edge of absorption, by 0.7 eV on average, and was usually too wide.", "The remaining notes are on the crystal's structure and ground state.", "In our tests on five chlorides and bromides, the gap in r²SCAN with a U was up to 1.5 eV too narrow. We have tested no fluoride, whose gap may be several eV too narrow.", "r²SCAN+U can choose the wrong magnetic order, or give one to a crystal that really has none."], "structure": {"cell": {"a": 6.354, "b": 6.454, "c": 10.985, "beta": 124.83}, "sites": [["Rb", "4e", 0.2594, 0.0367, 0.7507], ["Tl", "2a", 0, 0, 0], ["Fe", "2d", 0.5, 0, 0.5], ["F", "4e", 0.218, 0.0274, 0.2918], ["F", "4e", 0.2885, 0.6745, 0.0344], ["F", "4e", 0.3771, 0.2451, 0.5458]], "relaxed_in": "r²SCAN+U (U = 2.5 eV on Fe)", "starting_structure": "a calculated one from the Alexandria database"}, "values": {"refractive_index_at_long_wavelengths": 1.6, "electronic_permittivity": 2.55, "refractive_index_at_589_nm": 1.62, "birefringence_at_long_wavelengths": 0.001, "birefringence_at_589_nm": 0.001, "abbe_number": 33, "onset_of_direct_absorption_at_1_per_μm_eV": 4.09, "onset_above_band_gap_eV": 0.06, "onset_of_direct_absorption_at_10_per_μm_eV": 5.04, "direct_absorption_at_589_nm_per_μm": 0, "efficiency_of_an_ideal_solar_cell_0.5_μm_thick_by_direct_absorption_percent": 0.0}, "ground_state": {"method": "r²SCAN+U", "program": "dft", "energy_above_hull_meV_per_atom": 13, "magnetic_order": "antiferromagnetic"}, "notes_on_the_results": {"notes": ["Every transition is moved up by 0.96 eV, which makes the least direct gap 4.03 eV, as in HSE06. That is also its band gap.", "The transition across r²SCAN+U's least direct gap is weak: its Kane energy 2|p|²/m is 0.04 eV, as a mean over polarisations. That is summed over the 5 transitions within about 0.03 eV of the lowest. The first transition at that point whose mean Kane energy is 1 eV or more lies 0.96 eV higher.", "The polarisations' onsets lie close together: their spread, from where one reaches 1 per μm to where all do, is 0.02 eV.", "Up to 11 eV, the mean ε₂, smoothed by 0.1 eV, has peaks of 1.2 at 5.2 eV, 2.1 at 6.4 eV, 3.2 at 7.3 eV and 2.7 at 8.6 eV."]}, "run_times": {"this_property": ["HSE06 single point with band energies (40 atoms, 9 k-points, bands at 7 k-points, spin-polarised): 79 s on 32 vCPUs (Intel Xeon).", "r²SCAN+U single point with independent-particle optics (40 atoms, 48 k-points, 12-point k-mesh for the optics, 343 bands, k·p interpolation between the k-points, spin-polarised): 3.2 min on 16 vCPUs (Intel Xeon).", "r²SCAN+U single point with independent-particle optics (40 atoms, 48 k-points, 1 k-point for the optics, 90 empty bands, spin-polarised): 2.5 min on 16 vCPUs (Intel Xeon).", "Together these used 2.2 vCPU-hours."]}}